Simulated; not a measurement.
{"formula": "BaPdIrO6", "space_group": "P312", "property": "electric field gradients and quadrupole couplings", "method": {"name": "r²SCAN", "program": "dft", "known_error": "These runs use the DFT code's usual PAW data, as the ground state did."}, "notes": ["The gradients are for atoms at rest. Vzz is the tensor's principal value of largest size. A coupling is the size of eQVzz/h, for the isotope's tabulated quadrupole moment Q (Stone, IAEA, INDC(NDS)-0833, 2021).", "Spin–orbit coupling is left out, which can move the gradients at and beside Ir. In our tests it moved some heavy elements' by next to nothing, and Bi's in Bi₂Se₃ by over half.", "The gradients are those of the magnetic state, whose order, uneven filling of the orbitals or slight distortion can give a site a gradient or an asymmetry that the structure's symmetry forbids. Where it makes a site's atoms differ, the largest is given. An NQR line leaves out the hyperfine field of that order, which would split it.", "The gradient at Ir depends on how its open d shell is filled, which spin–orbit coupling, left out here, can change. In our tests on four salts of Fe with nearly degenerate d orbitals, the splittings were mostly 1.6 to 3 times too large.", "The remaining notes are on the crystal's structure and ground state.", "The magnetic orders were compared without spin–orbit coupling, which is strong on Ir, and can change which is lowest.", "r²SCAN can choose the wrong magnetic order, or give one to a crystal that really has none."], "caution": "Some of these results are doubtful; see the notes after them.", "structure": {"cell": {"a": 5.228, "c": 5.766}, "sites": [["Ba", "1a", 0, 0, 0], ["Pd", "1d", "1/3", "2/3", 0.5], ["Ir", "1f", "2/3", "1/3", 0.5], ["O", "6l", 0.3784, 0.0094, 0.6859]], "relaxed_in": "r²SCAN", "starting_structure": "a calculated one from the Alexandria database"}, "values": {"sites": {"Ba": {"Vzz_1e21_V_per_m2": -14.0, "asymmetry": 0.0, "isotope": "137Ba", "quadrupole_coupling_size_MHz": 79.8, "highest_NQR_line_MHz": 39.9}, "Pd": {"Vzz_1e21_V_per_m2": null}, "Ir": {"Vzz_1e21_V_per_m2": 10.6, "asymmetry": 0.0, "Vzz_axis": "along c", "isotope": "191Ir", "quadrupole_coupling_size_MHz": 210, "highest_NQR_line_MHz": 105}, "O": {"Vzz_1e21_V_per_m2": -8.28, "asymmetry": 0.81, "isotope": "17O", "quadrupole_coupling_size_MHz": 5.13, "highest_NQR_line_MHz": 1.4}}}, "ground_state": {"method": "r²SCAN", "program": "dft", "energy_above_hull_meV_per_atom": 11, "magnetic_order": "antiferromagnetic"}, "notes_on_the_results": {"notes": ["In 10²¹ V/m², Vzz comes out as −0.31 (asymmetry 0.00) at Pd. That isn't given as a value, since it's what is left of large parts that cancel, on which our codes have disagreed.", "By Löwdin's projections in the DFT code, Ir's d orbitals hold 6.58 electrons, and dxy + dx²−y² − (dxz + dyz)/2 − dz² is +0.03, with z along the axis of Vzz. These counts move charge from anions to cations, so they compare only between sites with like neighbours, and to about 0.03 electron. A positive imbalance makes Vzz more positive, but uneven p orbitals, which aren't counted, often outweigh it.", "The gradient at Ir is less sure than the known error says.", "Where the asymmetry is near 1, Vzz's sign and axis say little.", "The remaining notes are on the crystal's structure and ground state.", "Without a U, the gap in r²SCAN of a compound with moments on an open d shell can be several times too narrow."]}, "run_times": {"this_property": ["r²SCAN single point with electric field gradients (18 atoms, 196 k-points, spin-polarised): 2.3 min on 4 vCPUs (Intel Xeon).", "r²SCAN single point (18 atoms, 196 k-points, spin-polarised): 26 s on 16 vCPUs (AMD EPYC).", "Together these used 16 vCPU-minutes."]}}